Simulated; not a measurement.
{"formula": "Ba3Pd4In7", "space_group": "C2/m", "property": "relaxed structure and formation energy", "method": {"name": "r²SCAN", "program": "dft", "known_error": "On alloys and other crystals with few anions or none in our tests, it missed measured formation enthalpies by 0.05 eV per atom and volumes by 1.5% on average. Its competing phases and elements may have used any of our builds. Put on one zero, their energies agreed within 0.13 meV per atom in nine of ten, but about one magnetic run in fifty ended in another state."}, "notes": ["A learned potential took the relaxation's first steps, and DFT finished it. No distortion of lower symmetry was looked for, except any that an order of spins or orbitals brings, so the crystal may be unstable against one.", "The hull is built from a list of measured and predicted phases of these elements, in the same method. Most of those were relaxed by a learned potential and then loosely by DFT, which in a few left the potential's cell as it was.", "In our tests the cohesive energies of 22 transition metals missed by 0.4 eV per atom on average, and a compound carries its elements' errors in proportion.", "The states at the Fermi level are averaged over about 0.1 eV.", "A label such as Ba1 counts that element's sites, in the structure's order.", "The formation energy is relative to bcc Ba, fcc Pd (ferromagnetic in r²SCAN, unlike the real metal; the moments lower that metal by about 10 meV per Pd atom) and tetragonal In.", "Our list of phases has no other structure of this formula, so none was compared."], "values": {"formation_energy_eV_per_atom": -0.618, "energy_above_hull_meV_per_atom": 54, "cohesive_energy_eV_per_atom": 3.43, "band_gap_eV": 0.0, "states_at_fermi_level_per_eV_per_atom": 0.44, "unenhanced_sommerfeld_coefficient_mJ_per_K2_per_mol_of_atoms": 1.04, "density_g_per_cm3": 7.68, "volume_Å3_per_atom": 25.34, "magnetic_order": "none", "dimensions_of_bonding": 3, "is_polar": false, "nearest_neighbours_Å": {"Pd–In": 2.74, "Ba–Pd": 3.25}, "neighbours": {"Ba1": "6 Pd (2 at 3.25 and 4 at 3.63 Å) and 10 In (2 at 3.74, 4 at 3.79 and 4 at 3.80 Å)", "Ba2": "4 Pd (2 at 3.38 and 2 at 3.39 Å) and 10 In at 3.41 to 3.72 Å", "Pd1": "6 In at 2.84 to 2.99 Å and 3 Ba (1 at 3.25 and 2 at 3.38 Å)", "Pd2": "5 In at 2.74 to 2.93 Å and 4 Ba (2 at 3.39 and 2 at 3.63 Å)", "In1": "2 Pd at 2.99 Å, 6 In (2 at 3.20 and 4 at 3.23 Å) and 4 Ba at 3.67 Å [cuboctahedron]", "In2": "3 Pd (2 at 2.78 and 1 at 2.93 Å), 5 In (1 at 3.20, 2 at 3.24 and 2 at 3.58 Å) and 4 Ba (2 at 3.47, 1 at 3.49 and 1 at 3.74 Å)", "In3": "4 Pd (2 at 2.84, 1 at 2.90 and 1 at 2.97 Å), 1 In at 3.09 Å and 5 Ba (2 at 3.41, 1 at 3.51 and 2 at 3.80 Å) [2 more In at 3.61 Å]", "In4": "3 Pd (1 at 2.74 and 2 at 2.96 Å), 5 In (1 at 3.09, 2 at 3.23 and 2 at 3.24 Å) and 4 Ba (1 at 3.47, 1 at 3.72 and 2 at 3.79 Å)"}, "lowest_mixture_of_other_formulas": [{"formula": "BaPdIn2", "space_group": "Cmcm", "share_of_atoms": 0.809, "formation_energy_eV_per_atom": -0.685, "structure_is_from": "the Materials Project"}, {"formula": "Pd2In3", "space_group": "P-3m1", "share_of_atoms": 0.119, "formation_energy_eV_per_atom": -0.556, "structure_is_from": "the Materials Project"}, {"formula": "BaPd3In2", "space_group": "P6mm", "share_of_atoms": 0.071, "formation_energy_eV_per_atom": -0.707, "structure_is_from": "our own calculations"}], "energy_above_that_mixture_meV_per_atom": 54}, "structure": {"cell": {"a": 17.314, "b": 4.698, "c": 10.383, "beta": 122.83}, "sites": [["Ba", "2a", 0, 0, 0], ["Ba", "4i", 0.3068, 0, 0.2996], ["Pd", "4i", 0.1187, 0, 0.8422], ["Pd", "4i", 0.3386, 0, 0.7128], ["In", "2c", 0, 0, 0.5], ["In", "4i", 0.1573, 0, 0.4267], ["In", "4i", 0.3198, 0, 0.9742], ["In", "4i", 0.4963, 0, 0.7108]], "relaxed_in": "r²SCAN", "before_relaxation": {"source": "a calculated one from the Alexandria database", "space_group": "C2/m", "cell": {"a": 17.514, "b": 4.748, "c": 10.425, "beta": 122.99}, "sites": [["Ba", "2a", 0, 0, 0], ["Ba", "4i", 0.3079, 0, 0.3007], ["Pd", "4i", 0.1189, 0, 0.8422], ["Pd", "4i", 0.3389, 0, 0.7139], ["In", "2c", 0, 0, 0.5], ["In", "4i", 0.1583, 0, 0.4277], ["In", "4i", 0.3195, 0, 0.9727], ["In", "4i", 0.4967, 0, 0.7122]]}}, "notes_on_the_results": {"notes": ["The relaxed crystal is itself among the listed phases, one from Alexandria.", "No moments survive from a start with parallel spins."]}, "run_times": {"relaxation_and_ground_state": ["The learned potential PET-MAD, first guess at the structure, which DFT may not use (14 atoms): 13 s on 4 vCPUs (AMD EPYC).", "r²SCAN single point, 2 runs (14 atoms): 24 s (36 k-points, spin-polarised) and 25 s (96 k-points, light settings) on 4 vCPUs.", "r²SCAN single point, 2 runs (14 atoms): 10 s (96 k-points, spin-polarised, light settings) and 19 s (288 k-points) on 16 vCPUs (AMD EPYC).", "r²SCAN relaxation (14 atoms, 120 k-points, 5 steps): 17 s on 16 vCPUs (AMD EPYC).", "r²SCAN single point with band energies (14 atoms, 135 k-points, bands at 218 k-points): 28 s on 16 vCPUs (AMD EPYC).", "Together these used 24 vCPU-minutes."]}}